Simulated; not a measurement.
{"fragment": "cyclo[CCHCHCHCHCH]", "formula": "C6H5", "face": "tetragonal MoSi₂(110)", "about": "Part of a network of reactions for the thermal atomic layer deposition of MoSi2 on itself. The slab was cut from the crystal at rev-vdW-DF2's lattice (a = 3.215, c = 7.867 Å), and is 6.8 Å thick, with its lowest 50% of atoms held and Mo and Si outermost. In rev-vdW-DF2 its surface energy is 8% above that of the lowest face that was tried, (112), at chemical potentials midway between those of the film's equilibria with its two neighbouring solids. In rev-vdW-DF2's tests of this slab with Cl, CO and an adatom, a finer k-mesh than the energies' moved an energy of adsorption by up to 0.005 eV (0.2%), a wider cell (where the site was the same) by 0.007 eV (0.3%), and more held layers by 0.04 eV (2.1%), where the percentages are of those energies' mean size. The film is taken to be this form of the crystal, though it may grow in another, or be amorphous.", "method": "Plane-wave PAW DFT. rev-vdW-DF2 made the structures and vibrations, from starts that learned potentials proposed, and r²SCAN+rVV10, optB88-vdW and RPBE are single points on those structures. optB88-vdW is close kin to rev-vdW-DF2, so their agreement shows little, and RPBE has no dispersion, so it binds large fragments too weakly. A star marks what is adsorbed. Each fragment is alone in its cell on a clean face, where a film that grows is crowded and rough. Energies are electronic, with no zero-point energy unless they say so. The slab is Mo28Si56, with its lowest 42 atoms held, in a cell of 1.25 nm² by 25 Å, with a dipole correction. Its k-mesh is 2×2 shifted for structures and 3×3 for energies, which are extrapolated from a Gaussian smearing of 0.2 eV. Each energy had a search for lower electronic states. rev-vdW-DF2's also tested for a magnet, and the other methods have spin only where it found one. Free molecules and solids were relaxed in rev-vdW-DF2 too, in cells and meshes of their own, and each method has one cutoff for them and the slab. Atoms count as bonded within 1.22 times the sum of their covalent radii plus 0.1 Å, and hollows of different stacking aren't told apart. Wavenumbers are with the slab held still, so by the reduced mass the stretch of a bond to one of its atoms is too low, by up to about half where that atom is much the lighter.", "search": "The learned potential PET-MAD relaxed 112 starts, which were made by docking it at random sites. It then tried 96 changes to the lowest. Another learned potential relaxed 144 more starts. DFT relaxed 5 of the proposed structures.", "known_errors": ["Against 9 binding energies of H, O and small molecules on Ru, Rh and Ir, derived from measurements, the mean absolute error was 0.33 eV (29% of the mean size) in rev-vdW-DF2, 0.49 (43%) in r²SCAN+rVV10, 0.33 (29%) in optB88-vdW and 0.29 (25%) in RPBE. In rev-vdW-DF2, all of them were too strong. RPBE's error is mostly that of NH₃ and two alkanes, which it binds too weakly or not at all. In rev-vdW-DF2, 7 differences between them of over 0.2 eV (0.61 on average) were 25% off, and 100% had the right sign. So rev-vdW-DF2 missed our pass mark (0.2 eV and 25%, with differences under 50% off and 85% right in sign). Trends between faces are barely tested. No measured case had a halogen, a precursor or a large ligand, or was on Mo or a compound.", "A random 75 early fragments were searched again, about three times as hard and from another seed. In rev-vdW-DF2 that found a state over 0.1 eV lower (3% of a mean formation energy) in 6 of them, by at most 0.8 eV. The larger ones among them had had about 50 to 65 starts on PET-MAD, where later ones have 112."], "first_starts_that_became_something_else_on_PET-MAD": {"cyclo[CCCHCHCHCH]* + H*": 1}, "formation_energy_eV": {"reaction": "6 CH4(g) → cyclo[CCHCHCHCHCH]* + 9.5 H2(g)", "rev-vdW-DF2": 5.94, "r²SCAN+rVV10": 6.82, "optB88-vdW": 5.99, "RPBE": 8.0, "range": "2.06 eV, 31% of their mean size (0.88 eV without RPBE)", "signs": "agree"}, "in_rev-vdW-DF2": {"bonded": "C to 1 Mo and 1 Si (×2); C to 1 Mo; H to 1 Mo", "bonds_to_the_slab_Å": {"C1–Si(s)": [1.85], "C1–Mo(s)": [2.43], "C2–Mo(s)": [2.38], "C10–Si(s)": [2.04], "C10–Mo(s)": [2.58], "H11–Mo(s)": [2.13]}, "own_bonds_Å": {"C1–C2": 1.43, "C2–C4": 1.42, "C4–C6": 1.42, "C6–C8": 1.39, "C1–C10": 1.49, "C8–C10": 1.45, "C10–H11": 1.15}, "bader_charge_e": -1.44, "bader_charges_e": {"C1": -0.81, "C2": -0.14, "C4": -0.05, "C6": -0.02, "C8": -0.06, "C10": -0.48}, "work_function_eV": {"clean": 4.45, "with_it": 4.12}, "d_band_centre_of_the_bonded_atoms_when_clean_eV": -0.11, "largest_move_of_a_slab_atom_Å": 0.23, "wavenumbers_cm-1": "60 106 189 214 273 323 400 457 565 593 636 693 761 821 870 906 930 974 994 1070 1118 1144 1172 1262 1359 1362 1428 1489 2382 3046 3070 3083 3095", "poses_and_their_eV_above_it_on_the_structures_mesh": [["C to 1 Mo and 1 Si (×2); C to 1 Mo; H to 1 Mo", 0.0], ["C to 1 Mo and 1 Si; C to 1 Mo (×4); C to 1 Si", 0.38], ["C to 1 Mo", 0.47]], "structure_Å": "C1 0.00 0.00 1.52; C2 0.22 1.22 2.22; H3 1.23 1.60 2.42; C4 -0.90 1.83 2.84; H5 -0.79 2.81 3.30; C6 -2.11 1.11 3.02; H7 -2.93 1.59 3.57; C8 -2.27 -0.19 2.57; H9 -3.17 -0.76 2.82; C10 -1.24 -0.78 1.74; H11 -1.08 -1.91 1.93; Si(s) 0.86 -0.70 0.04; Mo(s) -0.18 1.87 -0.02; Si(s) -1.99 -0.14 -0.05; Mo(s) -1.08 -2.62 -0.07"}, "run_times": ["a search for a fragment's poses with the learned potential PET-MAD (95 atoms): 623 s on 16 vCPUs (Intel Xeon).", "relaxations with a learned potential, and not DFT (95 atoms): 38 s on one shared H100.", "rev-vdW-DF2 relaxation of a slab, 6 runs (84 to 95 atoms): 23 to 327 s each on 16 vCPUs (AMD EPYC, Intel Xeon).", "rev-vdW-DF2 single point on a slab, with a search for lower electronic states, 3 runs (84 to 95 atoms): 23 to 313 s each on 16 vCPUs (AMD EPYC).", "r²SCAN+rVV10 single point on a slab, with a search for lower electronic states, 2 runs (84 to 95 atoms): 89 to 223 s each on 16 vCPUs (AMD EPYC, Intel Xeon).", "optB88-vdW single point on a slab, with a search for lower electronic states, 2 runs (84 to 95 atoms): 34 to 134 s each on 16 vCPUs (AMD EPYC, Intel Xeon).", "RPBE single point on a slab, with a search for lower electronic states, 2 runs (84 to 95 atoms): 37 to 61 s each on 16 vCPUs (AMD EPYC).", "rev-vdW-DF2 force constants of an adsorbate by finite differences in the DFT code, 2 runs (95 atoms): 487 to 761 s each on 16 vCPUs (AMD EPYC, Intel Xeon)."]}